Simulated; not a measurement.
{"formula": "HfGeO4", "space_group": "I4_1/a", "property": "relaxed structure and formation energy", "method": {"name": "r²SCAN", "program": "dft", "known_error": "On oxides and halides in our tests, it missed measured formation enthalpies by 0.07 eV per atom and volumes by 1% on average. Its competing phases and elements may have used one too. Put on one zero, their energies agreed within 0.13 meV per atom in nine of ten, but about one magnetic run in fifty ended in another state."}, "notes": ["A learned potential took the relaxation's first steps, and DFT finished it. No distortion of lower symmetry was looked for, except any that an order of spins or orbitals brings, so the crystal may be unstable against one.", "The values with spin–orbit coupling rest on a further run, with no atom moved. All the others leave it out.", "The hull is built from a list of measured and predicted phases of these elements, in the same method. Most of those were relaxed by a learned potential and then loosely by DFT, which in a few left the potential's cell as it was.", "In our tests the cohesive energies of 22 transition metals missed by 0.4 eV per atom on average, and a compound carries its elements' errors in proportion.", "The formation energy is relative to hcp Hf, diamond Ge and O₂ molecules.", "The gap in r²SCAN is typically 20 to 30% too narrow, by our tests."], "values": {"formation_energy_eV_per_atom": -2.828, "energy_above_hull_meV_per_atom": 0, "cohesive_energy_eV_per_atom": 6.43, "band_gap_eV": 5.0, "gap_is_direct": false, "least_direct_gap_eV": 5.14, "density_g_per_cm3": 8.44, "volume_Å3_per_atom": 10.33, "magnetic_order": "none", "formation_energy_with_spin_orbit_eV_per_atom": -2.824, "band_gap_with_spin_orbit_eV": 4.99, "least_direct_gap_with_spin_orbit_eV": 5.13, "dimensions_of_bonding": 3, "is_polar": false, "nearest_neighbours_Å": {"Ge–O": 1.77, "Hf–O": 2.13}, "neighbours": {"Hf": "8 O (4 at 2.13 and 4 at 2.26 Å) [HfO₈ triangular dodecahedron]", "Ge": "4 O at 1.77 Å [GeO₄ tetrahedron, angles 104 to 122°]", "O": "1 Ge at 1.77 Å and 2 Hf at 2.13 and 2.26 Å"}, "shortest_distances_of_other_pairs_Å": {"Hf–Ge": 3.43, "Hf–Hf": 3.58, "Ge–Ge": 3.58}, "lowest_mixture_of_other_formulas": [{"formula": "GeO2", "space_group": "P4_2/mnm", "share_of_atoms": 0.5, "formation_energy_eV_per_atom": -1.818, "structure_is_from": "the Materials Project"}, {"formula": "HfO2", "space_group": "P2_1/c", "share_of_atoms": 0.5, "formation_energy_eV_per_atom": -3.802, "structure_is_from": "the Materials Project"}], "energy_above_that_mixture_meV_per_atom": -18}, "measured": ["Measured at an unlisted temperature: a = 4.862 Å and c = 10.497 Å (Ennaciri et al., Journal of the Less Common Metals, 1986; COD 1001684). The relaxed volume is 0.1% smaller. In the measured cell, the relaxed fractional coordinates put every atom within 0.02 Å of its measured place.", "The measured bulk modulus is 242 GPa, by x-ray diffraction under pressure, on a powder (Panchal et al., Journal of Physics: Condensed Matter, 2006).", "Measured: volume 10.34 Å³/atom (diffraction)."], "structure": {"origin_choice": 2, "cell": {"a": 4.854, "c": 10.52}, "sites": [["Hf", "4a", 0, 0.25, 0.125], ["Ge", "4b", 0, 0.25, 0.625], ["O", "16f", 0.1725, 0.0183, 0.2933]], "relaxed_in": "r²SCAN", "before_relaxation": {"source": "a measured one from the Crystallography Open Database", "space_group": "I4_1/a", "origin_choice": 2, "cell": {"a": 4.862, "c": 10.497}, "sites": [["Hf", "4a", 0, 0.25, 0.125], ["Ge", "4b", 0, 0.25, 0.625], ["O", "16f", 0.1739, 0.0178, 0.2919]]}}, "notes_on_the_results": {"notes": ["Through its 8 O, Hf shares edges with 4 Hf, and corners with 8 Ge. Through its 4 O, Ge shares corners with 8 Hf.", "Another structure of this formula, one built by analogy with a form of HfSiO₄, in space group I4_1/amd, lies 20 meV per atom above the crystal.", "The relaxed crystal is itself among the listed phases, one from the Materials Project, and the Materials Project or the COD lists a sample in its space group.", "No moments survive from a start with parallel spins.", "The band gap is indirect, from Γ to a point near k = (0.58, 0.15, 0.01). The least direct gap lies at a point near k = (0.6, 0.13, 0.03). Here k is in the reciprocal axes of the conventional cell."]}, "run_times": {"relaxation_and_ground_state": ["r²SCAN single point, 3 runs (12 atoms): from 6 s (4×4×4 k-mesh) to 16 s (432 k-points) on 4 vCPUs, summing to 29 s.", "r²SCAN relaxation (12 atoms, 75 k-points, 5 steps): 4 s on 16 vCPUs (AMD EPYC).", "r²SCAN single point with band energies, 3 runs (12 atoms, 75 k-points): from 3 s (bands at 19 k-points) to 8 s (bands at 81 k-points) on 4 vCPUs, summing to 17 s.", "r²SCAN+SOC single point with band energies (12 atoms, 4×4×4 k-mesh, bands at 11 k-points): 21 s on 4 vCPUs (AMD EPYC 9R45).", "Together these used 5.5 vCPU-minutes."]}}